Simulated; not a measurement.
{"formula": "LaAlO3", "space_group": "Cmcm", "property": "point defect", "of": {"defect": "Sm on La's site", "site": ["La", "8e", 0.3292, 0, 0]}, "method": {"name": "r²SCAN supercell at one k-point, searched from several starting structures in PBEsol, relaxed in VASP, given its energies by single points in our DFT code, corrected for its size, and set against HSE06's band edges, with the 4f electrons of Sm held in the core, as many as Sm³⁺ has", "program": "VASP 6.6.1 for the supercells' structures, with our DFT code for their energies, our DFT code for the band edges and the permittivity, and pydefect 0.10.1 for the correction", "known_error": "This sort of defect wasn't checked systematically, but donors' levels deeper than 0.1 eV were 0.4 eV from measured ones on average, and anion vacancies' 0.6 eV; any level at which the 4f shell of Sm gains or loses an electron is missing, and so is any charge that needs one, and localised holes were up to 0.8 eV too deep; formation energies were 0.5 eV off for Schottky and Frenkel pairs, nearly all in halides, and a like calculation of neutral oxygen vacancies was 0.8 eV off. All those tests but the oxygen vacancies' had VASP's energies for the supercells, and not our DFT code's. The cells weren't relaxed again in our DFT code, which would usually change the energies only slightly. A capture's relaxation and emission peak are more sensitive to that."}, "notes": ["An electron that might trap itself beside it wasn't sought. Only the nearest neighbours are listed, so longer bonds may be left out. HSE06 often makes so wide a gap too narrow, by a few tenths of an eV or, in the widest, by over 2 eV, so levels may lie further from one edge or both than is given, and one just inside the true gap may be missed. The edges' error also passes into the formation energies of charged states, and of those with a shallow or localised carrier.", "The remaining notes are on the crystal's structure and ground state.", "The gap in r²SCAN is typically 20 to 30% too narrow, by our tests."], "caution": "Some of these results are doubtful; see the notes after them.", "structure": {"cell": {"a": 12.304, "b": 7.095, "c": 10.177}, "sites": [["La", "4a", 0, 0, 0], ["La", "8e", 0.3292, 0, 0], ["Al", "4c", 0, 0.406, 0.25], ["Al", "8g", 0.1289, 0.7944, 0.25], ["O", "4c", 0, 0.9042, 0.25], ["O", "8f", 0, 0.3118, 0.0911], ["O", "8g", 0.1191, 0.5458, 0.25], ["O", "16h", 0.1773, 0.1565, 0.5936]], "relaxed_in": "r²SCAN", "starting_structure": "a calculated one from the Alexandria database"}, "values": {"host_band_gap_eV": 6.08, "stable_charges": [1, 0], "transition_levels": [{"charges": "+1/0", "above_valence_band_eV": 0.89, "below_conduction_band_eV": 5.19, "kind": "hole localised at the defect"}], "formation_energy_with_fermi_level_at_valence_band_top_eV": {"+1": -0.42, "0": 0.47}, "formation_energy_with_fermi_level_in_mid_gap_eV": 0.47, "growth_for_these_energies": {"favours_the_defect": "most", "chemical_potentials_from_elements_at_0_K_eV": {"Sm": -1.42, "La": -1.16}, "in_equilibrium_with": ["solid LaSm₃Al₄O₁₂ (structure by analogy)"]}, "unpaired_electrons_outside_4f_shells": {"+1": 1, "0": 0}, "capture_of_a_carrier": {"charge_before": 1, "captures": "electron", "zero_phonon_line_eV": 5.19, "relaxation_energy_eV": 1.35, "mean_phonon_energy_meV": 52, "huang_rhys_factor": 25.9, "classical_barrier_to_nonradiative_capture_eV": 2.72, "emission_peak_if_radiative_eV": 3.84, "emission_width_at_300_K_eV": 0.72}}, "ground_state": {"method": "r²SCAN", "program": "our DFT code", "energy_above_hull_meV_per_atom": 50, "magnetic_order": "none"}, "notes_on_the_results": {"notes": ["Charges from +2 to −2 were calculated, in a supercell of 90 atoms whose images lie 10.2 Å apart. There, at one mean-value k-point, away from Γ, VASP relaxed 17 defect structures with PBEsol, and then, with r²SCAN, the best at each charge that the defect held. A relaxation stops, often at its first step in the second functional, once it is predicted to gain under 4 meV more in the first or 8 meV in the second, and that gain is counted. One that runs out of steps may have up to 50 meV left. The size correction (after Kumagai and Oba) uses a static permittivity of 10.8 to 15.0 by axis. Of two sites it is on the one that is lowest at a charge of 0, by 0.02 eV in PBEsol. Its other charges were started only there, and on another site its levels may differ.", "Aligned by the mean electrostatic potential, HSE06's valence-band top lies 0.75 eV below r²SCAN's, and its conduction-band bottom 0.31 eV above r²SCAN's, whose gap is 5.02 eV with the supercell's settings. Unless it is said below, a deep level stays put while those edges move, so its depth changes by that edge's shift.", "The formation energies and levels are from single points in our DFT code with r²SCAN, at the same k-point, on the structures that VASP relaxed: the perfect cell's and the defect's at charges of +2 and 0, and also as the trapped hole distorts it. The elements' energies are our DFT code's too, as the chemical potentials are. The structures, the spins, the orbitals that decide which states count and the relaxation that follows a capture are VASP's. So are r²SCAN's own gap and band edges above, and the energy by which the perfect crystal traps a carrier, which therefore compares only roughly with the energies here. Our DFT code holds the 4f electrons of Sm in the core too, with an f projector that was set by agreement with VASP.", "At the level (+1/0) the hole is localised on a single O (one with 1 Al, 2 La and 1 Sm neighbours). Its energy is taken from the orbital that it empties, in the distorted cell with that orbital filled, since r²SCAN would spread it out, and moves with the valence-band top from r²SCAN to HSE06.", "At a charge of 0, it has 8 O at 2.31 to 2.64 Å, where La had 8 O at 2.37 to 2.66 Å. At a charge of +1 the defect has the localised hole. 80% of its orbital is on one O. The O's bond to Al, of 1.74 Å, lengthens by 0.05 Å, its bond to Sm, of 2.31 Å, lengthens by 0.13 Å, and its 2 bonds to La, of 2.64 Å, lengthen by 0.27 Å. The O moves 0.19 Å relative to those neighbours.", "At a charge of +1 the defect can capture an electron from the conduction-band bottom, which frees 5.19 eV. The atoms then move, by 4.0 amu^½ Å in mass-weighted distance, and give 1.35 eV to phonons, so the emission peaks at 3.84 eV. Of that relaxation, 0.38 eV is the correction for the cell's size, mostly for the ions' polarisation beyond it. The motion and its forces are only those within the cell. By the forces that set off that motion, the phonons' mean energy is 52 meV, and so the Huang–Rhys factor is 26. That makes the band 0.63 eV wide at half its height in the cold, and 0.72 eV at 300 K. The two states' parabolas cross 2.7 eV up, which is the classical barrier to capture without light. Any error in HSE06's gap passes into these energies. Stiff modes rule the phonons' mean energy, so the Huang–Rhys factor is a lower bound. This isn't the light of a transition within Sm's own d or f shells, which wasn't calculated. In our tests in GaN, this method's emission peaks were 0.15 to 0.9 eV too low.", "The 4f electrons of Sm are held in the core, so any band edge, level or trapping that they would bring is left out. Much of the conduction-band bottom lies on La, whose 4f levels r²SCAN misplaces, so the defect's levels are less sure than usual. Not every starting structure settled in the search for a distortion that traps a hole at a charge of 0, so a lower state at a charge of +1 may have been missed.", "By this method a hole also traps itself in the perfect crystal, by 0.72 eV, so no more than the rest of its depth binds it to the defect.", "With the Fermi level at the valence-band top, the formation energy is 0.58 eV at a charge of +2. By these runs that charge is never stable, and in a larger cell the defect may not keep it.", "O₂ is taken as no richer than at 1000 K and 1 bar, and all else is at 0 K. With the Fermi level less than 0.42 eV above the valence-band top its energy is below zero, so it would form until it had pushed the Fermi level back.", "The remaining notes are on the crystal's structure and ground state.", "The crystal lies 50 meV per atom above another structure of this formula, a measured one (COD 1521190) in space group R-3c."]}, "run_times": {"this_property": ["Our DFT code, r²SCAN single point (30 atoms, 24 k-points): 14 s on 4 vCPUs (AMD EPYC).", "Our DFT code, HSE06 single point with band energies (30 atoms, 18 k-points, bands at 1 k-point): 3.4 min on 16 vCPUs (AMD EPYC).", "Our DFT code, r²SCAN single point with band energies (30 atoms, 48 k-points, bands at 4 k-points): 19 s on 4 vCPUs (AMD EPYC).", "Our DFT code, r²SCAN DFPT Γ-point phonons, permittivity and Born charges with their ground state (30 atoms, 24 k-points, further k-points of its own for the field's response): 66 s on 16 vCPUs (AMD EPYC).", "pydefect, finite-size charge corrections, 23 runs: 2 to 7 s each on 4 vCPUs (AMD EPYC), summing to 71 s.", "Our DFT code, r²SCAN single point, 3 runs (90 atoms, 1 k-point): from 25 s to 42 s (charged cell) on 16 vCPUs (Intel Xeon), summing to 96 s.", "Our DFT code, r²SCAN single point (90 atoms, 1 k-point): 39 s on 4 vCPUs (Intel Xeon).", "Our DFT code, r²SCAN single point with band energies (30 atoms, 48 k-points, bands at 13 k-points): 30 s on 4 vCPUs (Intel Xeon).", "Its runs, timed or not, include those on the perfect crystal, and any on an element, but not those behind its hull of competing phases."]}}